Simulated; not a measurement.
{"formula": "Mg2PN3", "space_group": "Cmc2_1", "property": "lattice thermal conductivity", "of": {"temperature_K": 300}, "method": {"name": "the phonons' Boltzmann equation with three-phonon, four-phonon and isotope scattering, and wave-like tunnelling between branches, on forces from r²SCAN", "program": "The DFT code, phono3py 4.13 and FourPhonon 1.3, with our own scripts for the force constants", "known_error": "In our test of r²SCAN near 300 K on 44 crystals that are bonded in three dimensions, it lay typically 13% above single crystals' measured values and 50% above polycrystals', and one in ten was off by a factor of 2."}, "notes": ["The crystal is taken as perfectly ordered, and any mixing of its elements on one kind of site, as in a solid solution, would usually lower the conductivity, and greatly if their masses differ widely.", "The conductivity is a mean over directions, for the perfect lattice as it is at 0 K, whether or not that survives to this temperature.", "The force constants were fitted to the forces in 118 randomly displaced supercells, with Born charges found by perturbation theory with r²SCAN.", "The strongest bonds set the cubic forces' share, which says little of a loosely held atom.", "The carriers' medians are weighted by the heat that each mode carries, and that of the free path needn't be the product of the other two. These medians follow whichever modes still carry the heat, so more scattering can raise them.", "Branches are counted from the lowest at each wavevector.", "The phonons' mesh has 810 wavevectors, and a listed mode's share of the heat is that of all its equivalent wavevectors together. The modes nearest Γ also stand for the longer waves that the mesh misses, so their shares, and those of the lowest frequencies, depend on the mesh.", "Tunnelling between branches is in the conductivity, and is left out of the shares of the heat and of the medians. Tunnelling isn't calculated again for any figure in grains, with one isotope or without four-phonon scattering.", "The grains' walls are taken to scatter every phonon.", "Wavevectors q are in the reciprocal axes of the conventional cell.", "The remaining notes are on the crystal's structure and ground state.", "The gap in r²SCAN is typically 20 to 30% too narrow, by our tests."], "values": {"conductivity_W_per_m_K": 28, "conductivity_by_axis_W_per_m_K": {"a": 23, "b": 29, "c": 32}, "isotopically_pure_conductivity_W_per_m_K": 28, "conductivity_in_100_nm_grains_W_per_m_K": 14, "lattice_thermal_diffusivity_mm2_per_s": 11, "isochoric_heat_capacity_MJ_per_m3_K": 2.43, "heat_carriers": {"median_free_path_nm": 110, "median_speed_km_per_s": 5.4, "median_lifetime_ps": 18, "percent_of_heat_capacity_that_carries_half_the_heat": 0.8}, "frequency_below_which_heat_is_carried_cm-1": {"50%": 102, "90%": 271}, "percent_of_heat_by_frequency_cm-1": {"0 to 50": 10, "50 to 100": 36, "100 to 150": 21, "150 to 200": 13, "200 to 250": 8, "250 to 300": 4, "300 to 350": 3, "350 to 400": 2, "over 400": 3}, "percent_of_heat_by_branch": {"1": 23, "2": 29, "3": 26, "4": 5, "5": 4, "6": 2, "7 to 36": 11}, "modes_that_carry_the_most_heat": [{"branch": 2, "at": "q = (0, 1/9, 0)", "equivalent_wavevectors": 2, "frequency_cm-1": 44, "speed_km_per_s": 6.6, "lifetime_ps": 140, "percent_of_heat": 2.8}, {"branch": 2, "at": "q = (0, 0, 1/9)", "equivalent_wavevectors": 2, "frequency_cm-1": 52, "speed_km_per_s": 6.5, "lifetime_ps": 100, "percent_of_heat": 2.7}, {"branch": 3, "at": "q = (1/5, 1/9, 1/9)", "equivalent_wavevectors": 8, "frequency_cm-1": 120, "speed_km_per_s": 9.5, "lifetime_ps": 18, "percent_of_heat": 2.7}, {"branch": 3, "at": "q = (0, 1/9, 0)", "equivalent_wavevectors": 2, "frequency_cm-1": 63, "speed_km_per_s": 9.5, "lifetime_ps": 58, "percent_of_heat": 2.5}, {"branch": 3, "at": "q = (0, 1/9, 1/9)", "equivalent_wavevectors": 4, "frequency_cm-1": 102, "speed_km_per_s": 9.8, "lifetime_ps": 27, "percent_of_heat": 2.4}, {"branch": 3, "at": "q = (1/5, 0, 1/9)", "equivalent_wavevectors": 4, "frequency_cm-1": 99, "speed_km_per_s": 9.4, "lifetime_ps": 28, "percent_of_heat": 2.4}, {"branch": 1, "at": "q = (0, 1/9, 0)", "equivalent_wavevectors": 2, "frequency_cm-1": 32, "speed_km_per_s": 4.8, "lifetime_ps": 190, "percent_of_heat": 2.1}, {"branch": 3, "at": "q = (1/5, 0, 0)", "equivalent_wavevectors": 2, "frequency_cm-1": 68, "speed_km_per_s": 9.8, "lifetime_ps": 42, "percent_of_heat": 2.0}], "heat_capacity_weighted_anharmonic_linewidth_percent_of_frequency": 0.91, "cubic_forces_at_classical_thermal_displacements_percent_of_harmonic": 13, "four_phonon_percent_of_heat_carrying_phonons_scattering": 5, "tunnelling_percent_of_conductivity": 1}, "structure": {"cell": {"a": 9.724, "b": 5.653, "c": 4.707}, "sites": [["Mg", "8b", 0.1633, 0.1662, 0], ["P", "4a", 0, 0.338, 0.4778], ["N", "4a", 0, 0.3901, 0.1233], ["N", "8b", 0.1405, 0.1969, 0.5496]], "relaxed_in": "r²SCAN", "starting_structure": "a calculated one from the Materials Project"}, "ground_state": {"method": "r²SCAN", "program": "dft", "energy_above_hull_meV_per_atom": 0, "magnetic_order": "none"}, "notes_on_the_results": {"notes": ["The conductivity would be 7% higher without four-phonon scattering, and 1% lower in the relaxation-time approximation.", "Our own correction for the longest sound waves, which phono3py's mesh samples poorly, gives 15% of the conductivity.", "A separate calculation of its harmonic spectrum, by frozen waves, found no imaginary mode at its own wavevectors."]}, "run_times": {"this_property": ["Drawing of randomly displaced supercells: 3 s on 4 vCPUs (AMD EPYC).", "r²SCAN single point, 66 runs: from 6 s (36 atoms, 12 k-points) to 50 s (60 atoms, 6 k-points) on 4 vCPUs, summing to 14 min.", "r²SCAN single point, 56 runs: from 5 s (60 atoms, 2×2×2 k-mesh) to 31 s (60 atoms, 9 k-points) on 16 vCPUs, summing to 13 min.", "r²SCAN DFPT permittivity and Born charges with their ground state (12 atoms, 72 k-points, 288-point k-mesh for the field's response in a reduced basis): 36 s on 16 vCPUs (AMD EPYC).", "phono3py and FourPhonon, phonon Boltzmann transport with three-phonon scattering and randomly sampled four-phonon processes, after a fit of force constants to given forces (12 atoms, 810 three-phonon q-points): 5.2 min on 16 vCPUs (AMD EPYC).", "Together these used 6.1 vCPU-hours."]}}